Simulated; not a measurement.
{"material": "amorphous Ta₀.₆La₀.₄O₂.₁ on GaN", "family": "amorphous insulators on GaN and silicon carbide", "design": {"channel": "GaN", "host": "Ta", "guest": "La", "share": 0.4, "nitrogen": 0}, "what": "one cell of amorphous Ta₀.₆La₀.₄O₂.₁", "formula": "La12Ta18O63", "method": "Quenched from the melt with the learned potential PET-MAD, which also gave the vibrations, and relaxed with its cell in r²SCAN (our DFT code). The gap with vibrations is from one snapshot, so its difference from the gap at rest is noisy. A gap is at Γ. It passes over one filled level for every 20 anions, and up to as many empty ones that are spread over fewer than ten atoms. The optical permittivity is from r²SCAN in VASP.", "check_against_measurements": {"summary": "Barriers for holes were compared with 18 photoemission values from three groups, mostly of simple oxides on GaN. A change of insulator within one group's values was 0.63 eV off, against 1.03 eV for predicting no change, but among the metal oxides alone it was hardly better than predicting no change. Barriers for electrons failed the same check (1.6 eV off, no better than no change), and oxynitrides, the interface's own dipole and the other properties are unchecked.", "properties": {"barrier for holes": {"bar": "missed, with an error in a change of 0.63 eV, where 0.5 was allowed and predicting no change gives 1.03", "least_change_taken_as_resolved": "0.65 eV"}}, "failed": {"barrier for electrons": "an error in a change of 1.63 eV, against a bar of 0.50 and 1.60 for predicting no change"}}, "known_limit": "Against 12 measured cases on GaN and SiC, ten of this method's conduction edges were within about 0.8 eV, as often high as low. MgO's was about 3 eV too low, and that of an oxide of Al and Ti 1.5 eV too high. So a change in the barrier for electrons between insulators was no better than predicting none.", "caveats": ["By our own rule, a cell is partly crystallised if its cations' strongest Bragg peak is over half a perfect crystal's. Glassy ones have 0.15 to 0.4 of it, and some lie between.", "The hybrid's gaps of these glasses can miss those of real films by about 2 eV either way. Silica's is 9.9 eV against a measured 8.9 (Afanas'ev and Stesmans, 2000), and MgO's barriers on GaN are 2.3 eV for holes and 0.1 for electrons, against a measured 1.2 and 2.8 (Supardan and colleagues, 2019)."], "quench_ps": 14.4, "partly_crystallised": false, "density_g_cm3": 7.114, "optical_permittivity_zz": 4.147, "gap_ev": {"r2scan": 3.983, "hse06": 5.039, "dielectric_dependent_pbe0": 5.725, "dielectric_dependent_pbe0_with_vibrations": 5.383}, "cations": {"La": {"anions_around": 7.5, "median_bond_angstrom": 2.504}, "Ta": {"anions_around": 5.611, "median_bond_angstrom": 1.958}}, "largest_force_left_ev_angstrom": 0.021, "structure_from_learned_potential": {"lattice_angstrom": [[11.111, 0.0, 0.0], [0.0, 11.111, 0.0], [0.0, 0.0, 11.111]], "sites_fractional": [["La", 0.7935, 0.9551, 0.0175], ["O", 0.4944, 0.645, 0.0115], ["Ta", 0.1533, 0.0398, 0.5702], ["La", 0.151, 0.2188, 0.3395], ["O", 0.1725, 0.0446, 0.9255], ["La", 0.4828, 0.071, 0.4896], ["Ta", 0.6729, 0.9658, 0.722], ["Ta", 0.918, 0.1889, 0.7702], ["O", 0.7876, 0.1289, 0.2942], ["La", 0.5405, 0.4101, 0.4361], ["O", 0.8186, 0.3508, 0.4235], ["O", 0.2908, 0.859, 0.2814], ["Ta", 0.6722, 0.6337, 0.6236], ["O", 0.0208, 0.0733, 0.6947], ["O", 0.6349, 0.4682, 0.624], ["O", 0.3722, 0.8976, 0.0531], ["O", 0.1988, 0.0819, 0.1758], ["Ta", 0.635, 0.1648, 0.2194], ["O", 0.012, 0.233, 0.1773], ["O", 0.3317, 0.4419, 0.9723], ["Ta", 0.8133, 0.1745, 0.4619], ["O", 0.204, 0.6123, 0.192], ["La", 0.9546, 0.4499, 0.5872], ["O", 0.677, 0.5282, 0.9104], ["O", 0.2781, 0.3581, 0.1904], ["O", 0.6415, 0.7173, 0.2123], ["O", 0.5168, 0.0194, 0.6929], ["O", 0.9735, 0.1279, 0.4483], ["Ta", 0.2932, 0.3351, 0.5908], ["Ta", 0.7172, 0.3721, 0.9757], ["O", 0.7203, 0.8226, 0.6445], ["La", 0.4837, 0.4804, 0.7964], ["O", 0.6048, 0.8903, 0.3999], ["Ta", 0.09, 0.8901, 0.9359], ["O", 0.6349, 0.0451, 0.1057], ["O", 0.2136, 0.6292, 0.4281], ["Ta", 0.341, 0.989, 0.1872], ["Ta", 0.399, 0.3114, 0.0747], ["O", 0.7982, 0.0598, 0.7928], ["Ta", 0.242, 0.6212, 0.6267], ["O", 0.6791, 0.4882, 0.1423], ["O", 0.4155, 0.5447, 0.32], ["O", 0.1587, 0.2845, 0.9794], ["O", 0.2699, 0.5711, 0.793], ["O", 0.3085, 0.3546, 0.4162], ["O", 0.0836, 0.4282, 0.3453], ["O", 0.0313, 0.3403, 0.7828], ["O", 0.1603, 0.4563, 0.6041], ["O", 0.3408, 0.7515, 0.5901], ["O", 0.8741, 0.7511, 0.4227], ["Ta", 0.7314, 0.7997, 0.3354], ["La", 0.2874, 0.6649, 0.0041], ["O", 0.1653, 0.2224, 0.568], ["O", 0.0088, 0.9792, 0.0712], ["Ta", 0.6507, 0.6288, 0.0614], ["O", 0.4476, 0.2612, 0.5845], ["O", 0.3799, 0.1527, 0.0331], ["O", 0.9564, 0.8636, 0.8443], ["O", 0.6124, 0.2109, 0.3995], ["O", 0.9437, 0.1619, 0.9444], ["O", 0.3827, 0.499, 0.5907], ["O", 0.7402, 0.2665, 0.1147], ["La", 0.4277, 0.7347, 0.405], ["O", 0.2668, 0.0015, 0.679], ["O", 0.5174, 0.3004, 0.1991], ["O", 0.8811, 0.4608, 0.0198], ["O", 0.2964, 0.3291, 0.769], ["O", 0.6314, 0.9116, 0.8745], ["O", 0.5467, 0.3352, 0.9621], ["O", 0.8176, 0.8838, 0.2252], ["O", 0.8401, 0.612, 0.6558], ["O", 0.4685, 0.0678, 0.2656], ["La", 0.938, 0.8116, 0.6307], ["Ta", 0.2451, 0.4981, 0.3082], ["O", 0.8091, 0.7085, 0.0112], ["O", 0.9533, 0.6044, 0.1995], ["O", 0.8616, 0.258, 0.6253], ["Ta", 0.9551, 0.6158, 0.036], ["O", 0.6272, 0.6514, 0.458], ["Ta", 0.0756, 0.144, 0.0481], ["La", 0.889, 0.3946, 0.2341], ["O", 0.5542, 0.6656, 0.7342], ["La", 0.0758, 0.7659, 0.3165], ["O", 0.0716, 0.7564, 0.0497], ["O", 0.0913, 0.5431, 0.9447], ["O", 0.2647, 0.0612, 0.4371], ["O", 0.2287, 0.8209, 0.8686], ["La", 0.3786, 0.9946, 0.8609], ["O", 0.7272, 0.0613, 0.5598], ["O", 0.7799, 0.2965, 0.8451], ["O", 0.086, 0.8969, 0.5006], ["Ta", 0.1721, 0.4058, 0.8645], ["O", 0.0807, 0.6682, 0.6388]]}, "structure_after_r2scan": {"lattice_angstrom": [[10.863, -0.057, 0.22], [-0.057, 11.54, -0.325], [0.22, -0.325, 11.06]], "sites_fractional": [["La", 0.7846, 0.9542, 0.0069], ["O", 0.4957, 0.6336, 0.0056], ["Ta", 0.1551, 0.0464, 0.5572], ["La", 0.1457, 0.2282, 0.3381], ["O", 0.1666, 0.0375, 0.925], ["La", 0.4854, 0.0807, 0.4965], ["Ta", 0.671, 0.9598, 0.7107], ["Ta", 0.9161, 0.182, 0.7714], ["O", 0.7798, 0.1146, 0.2842], ["La", 0.5332, 0.4097, 0.4272], ["O", 0.8383, 0.3307, 0.4247], ["O", 0.2832, 0.85, 0.2865], ["Ta", 0.6871, 0.6339, 0.6081], ["O", 0.0261, 0.0713, 0.6884], ["O", 0.6544, 0.4722, 0.6018], ["O", 0.3702, 0.9205, 0.0698], ["O", 0.2007, 0.0894, 0.1731], ["Ta", 0.6306, 0.1678, 0.2152], ["O", 0.0022, 0.2322, 0.1825], ["O", 0.3191, 0.4403, 0.9763], ["Ta", 0.8134, 0.1631, 0.4522], ["O", 0.1976, 0.6043, 0.1961], ["La", 0.9485, 0.4275, 0.5922], ["O", 0.6903, 0.5171, 0.9131], ["O", 0.2627, 0.3606, 0.1923], ["O", 0.6282, 0.7146, 0.2152], ["O", 0.5162, 0.023, 0.693], ["O", 0.9756, 0.1131, 0.4384], ["Ta", 0.2856, 0.3459, 0.5921], ["Ta", 0.7203, 0.3719, 0.9857], ["O", 0.7278, 0.8184, 0.6337], ["La", 0.4974, 0.4847, 0.794], ["O", 0.5892, 0.8869, 0.4059], ["Ta", 0.0918, 0.8855, 0.9457], ["O", 0.6318, 0.0684, 0.0787], ["O", 0.2121, 0.6281, 0.4394], ["Ta", 0.3299, 0.9911, 0.2176], ["Ta", 0.3942, 0.3166, 0.0725], ["O", 0.799, 0.0473, 0.7808], ["Ta", 0.2566, 0.6282, 0.642], ["O", 0.6727, 0.4914, 0.1483], ["O", 0.4129, 0.5397, 0.3134], ["O", 0.1441, 0.2757, 0.9848], ["O", 0.3083, 0.5953, 0.799], ["O", 0.2986, 0.3657, 0.4177], ["O", 0.0718, 0.4341, 0.3615], ["O", 0.0258, 0.3222, 0.7893], ["O", 0.1564, 0.468, 0.6326], ["O", 0.3649, 0.7445, 0.5945], ["O", 0.8751, 0.7739, 0.4109], ["Ta", 0.7234, 0.8054, 0.3338], ["La", 0.2867, 0.6646, 0.0037], ["O", 0.1611, 0.2283, 0.5602], ["O", 0.0043, 0.9758, 0.0818], ["Ta", 0.65, 0.6222, 0.065], ["O", 0.4401, 0.271, 0.5787], ["O", 0.374, 0.1733, 0.0046], ["O", 0.9594, 0.8633, 0.8506], ["O", 0.6151, 0.2186, 0.4], ["O", 0.9356, 0.1417, 0.9463], ["O", 0.389, 0.4966, 0.5916], ["O", 0.7384, 0.2799, 0.1289], ["La", 0.427, 0.7306, 0.3979], ["O", 0.2793, 0.0216, 0.6545], ["O", 0.5025, 0.2918, 0.2042], ["O", 0.8876, 0.456, 0.0248], ["O", 0.2928, 0.335, 0.7696], ["O", 0.6209, 0.9098, 0.8621], ["O", 0.5456, 0.348, 0.9706], ["O", 0.7899, 0.8849, 0.211], ["O", 0.8606, 0.614, 0.6256], ["O", 0.4778, 0.0637, 0.2674], ["La", 0.953, 0.8128, 0.6332], ["Ta", 0.2387, 0.5007, 0.313], ["O", 0.8108, 0.6966, 0.0114], ["O", 0.9458, 0.6078, 0.2046], ["O", 0.8575, 0.2386, 0.6272], ["Ta", 0.9564, 0.6125, 0.04], ["O", 0.6334, 0.6558, 0.4481], ["Ta", 0.0658, 0.1353, 0.053], ["La", 0.8907, 0.4039, 0.24], ["O", 0.581, 0.6574, 0.7391], ["La", 0.0772, 0.7627, 0.3142], ["O", 0.0705, 0.7532, 0.0548], ["O", 0.0954, 0.5411, 0.9389], ["O", 0.2647, 0.0657, 0.4084], ["O", 0.2416, 0.8247, 0.8815], ["La", 0.3815, 0.9952, 0.8672], ["O", 0.7192, 0.0566, 0.5472], ["O", 0.7772, 0.2806, 0.8552], ["O", 0.0977, 0.8978, 0.4985], ["Ta", 0.1667, 0.3913, 0.8797], ["O", 0.1076, 0.6992, 0.6799]]}, "run_times": ["r²SCAN and HSE06 on the channel's crystal in our DFT code (4 atoms): 11 s on 16 vCPUs (Intel Xeon).", "melt, quench and vibrations of the glass with PET-MAD, 6 runs (93 atoms): 1,301 to 1,402 s each on 4 vCPUs (AMD EPYC).", "r²SCAN relaxation of the glass in our DFT code, 6 runs (93 atoms): 274 to 782 s each on 16 vCPUs (AMD EPYC, Intel Xeon).", "levels of the glass in our DFT code, once with HSE06 and twice with dielectric-dependent PBE0, 6 runs (93 atoms): 253 to 1,895 s each on 16 vCPUs (AMD EPYC, Intel Xeon).", "melt and quench of the insulator on the channel with PET-MAD, 10 runs (276 atoms): 1,216 to 1,823 s each on 16 vCPUs (AMD EPYC).", "r²SCAN relaxation of the stack in our DFT code, 10 runs (366 atoms): 496 to 936 s each on 16 vCPUs (Intel Xeon)."]}